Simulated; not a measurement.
{"fragment": "Al(C2H5)3", "formula": "AlC6H15", "covered_by": "hfac*, 4 in the cell, or 2.2 a nm²", "abbreviations": {"hfac": "hexafluoroacetylacetonate, C5HO2F6"}, "face": "θ-CuAl₂(001)", "about": "Part of a network of reactions for the thermal atomic layer deposition of CuAl2 on itself. The slab was cut from the crystal at rev-vdW-DF2's lattice (a = 6.044, c = 4.870 Å), and is 7.1 Å thick, with its lowest 55% of atoms held and Al outermost. In rev-vdW-DF2 it had the lowest surface energy of 29 endings of 9 low-index faces that aren't polar, each in its smallest cell, at chemical potentials midway between those of the film's equilibria with its two neighbouring solids. In rev-vdW-DF2's tests of this slab with Cl, CO and an adatom, a finer k-mesh than the energies' moved an energy of adsorption by up to 0.07 eV (5.8%), a wider cell (where the site was the same) by 0.02 eV (1.8%), and more held layers by 0.10 eV (8.0%), where the percentages are of those energies' mean size. The film is taken to be this form of the crystal, though it may grow in another, or be amorphous.", "method": "Plane-wave PAW DFT in our DFT code. rev-vdW-DF2 made the structures and vibrations, from starts that learned potentials proposed, and r²SCAN+rVV10, optB88-vdW and RPBE are single points on those structures. optB88-vdW is close kin to rev-vdW-DF2, so their agreement shows little. RPBE has no dispersion, so it binds large fragments too weakly, to the slab and to each other. A star marks what is adsorbed. Energies are electronic, with no zero-point energy unless they say so. PET-MAD ran with D3 dispersion. The slab is Al80Cu30, with its lowest 60 atoms held, in a cell of 1.83 nm² by 32.5 Å, with a dipole correction. Its k-mesh is 2×2 shifted for structures and 3×3 for energies, which are extrapolated from a Gaussian smearing of 0.2 eV. Each energy had a search for lower electronic states. rev-vdW-DF2's also tested for a magnet, and the other methods have spin only where it found one. In a bond or a structure the slab's atoms are marked (s) and the layer's (l), and z is from the slab's highest atom under the layer alone. Atoms count as bonded within 1.22 times the sum of their covalent radii plus 0.1 Å, and hollows of different stacking aren't told apart. Wavenumbers are with the slab held still, so by the reduced mass the stretch of a bond to one of its atoms is too low, by up to about half where that atom is much the lighter. The layer is held still too, so the stretch of a heavy atom's bond to one of its light atoms can be several times too low. The layer's copies are spectators, and whatever the equation names is added to them. Every structure has that same count, which stay whole on the slab but are arranged anew, and its energy is taken against the layer alone, as its own search arranged it, which needn't be the lowest way. What is added can squeeze the spectators into the rest of a small cell, which can cost more than on a wide face at this coverage. Only a metal atom that is added, bare or in a complex, may bond to spectators, and not if one of its ligands is their like. Any other bond to one counts as another species, and so as another step. Whether such a layer would form, or last at a process's temperature, isn't tested here.", "the_layer_alone_in_rev-vdW-DF2": {"copies_by_their_bonds": {"C to 1 Al; O to 1 Al; O to 2 Al": 2, "C to 1 Al; O to 2 Al (×2)": 2}}, "known_errors": ["Against 9 binding energies of H, O and small molecules on Ru, Rh and Ir, derived from measurements, the mean absolute error was 0.33 eV (29% of the mean size) in rev-vdW-DF2, 0.49 (43%) in r²SCAN+rVV10, 0.33 (29%) in optB88-vdW and 0.29 (25%) in RPBE. In rev-vdW-DF2, all of them were too strong. RPBE's error is mostly that of NH₃ and two alkanes, which it binds too weakly or not at all. In rev-vdW-DF2, 7 differences between them of over 0.2 eV (0.61 on average) were 25% off, and 100% had the right sign. So rev-vdW-DF2 missed our pass mark (0.2 eV and 25%, with differences under 50% off and 85% right in sign). Trends between faces are barely tested. No measured case had a halogen, a precursor or a large ligand, or was on Mo or a compound.", "In all 26 whole reactions that were checked against tabulated enthalpies (of metal halides, carbonyls and RuO₄), all four methods put the way from the gaseous precursor to the film too far uphill, by a mean 1.6 to 1.9 eV a molecule (47% to 57% of the mean size). Their spread doesn't show this error, and how it's shared among the steps is unknown.", "That check is of clean faces. Among spectators only two values were checked, water's binding among O on Ru and CO's barrier to burning among O on Rh (with 0.44 of a layer, against the measured 0.5), and the mean absolute error was 0.18 eV (20% of the mean size) in rev-vdW-DF2, 0.33 (37%) in r²SCAN+rVV10, 0.18 (21%) in optB88-vdW and 0.27 (30%) in RPBE. These are too few for a pass.", "A lower arrangement may exist. A fragment that is no step's reactant has seldom had such a start.", "Of 161 random states and tops on covered faces, a search twice as long from another seed found one lower by over 0.1 eV for 29 (18%), by 1.12 eV at most, and only a higher one for 25. It found one for 1 of the 2 that had none.", "In 14 random cases with no spin in the narrower cells, VASP's r²SCAN+rVV10 gave the saddles' heights over their two ends within 0.008 eV of this program's on average (1.0% of their mean size), and 0.04 eV at worst."], "search": "The learned potential PET-MAD relaxed 112 starts, and then 96 changes to the lowest. The starts brought the free molecule down onto the layer or into a hole in it, or took its poses from the clean face, so a lower form may lie behind a barrier. Some were set aside, as a spectator broke up (14 starts); one of the slab's atoms left its site (4 starts); two spectators came within bonding distance (2 starts); it broke up (1 start). Another learned potential relaxed the lowest again. DFT relaxed 6 of the proposed structures.", "reaction": "Al(C2H5)3(g) → Al(C2H5)3*", "its_energy_eV": {"covered": {"rev-vdW-DF2": -0.7, "r²SCAN+rVV10": -0.76, "optB88-vdW": -0.98, "RPBE": 0.45, "range": "1.43 eV, 198% of their mean size (0.28 eV without RPBE)", "signs": "differ, but only by RPBE's"}, "clean": {"rev-vdW-DF2": -1.23, "r²SCAN+rVV10": -1.34, "optB88-vdW": -1.29, "RPBE": -0.02}}, "rise_from_the_clean_face_eV": {"rev-vdW-DF2": 0.53, "r²SCAN+rVV10": 0.58, "optB88-vdW": 0.31, "RPBE": 0.47, "range": "0.27 eV, 57% of their mean size (0.27 eV without RPBE)", "signs": "agree"}, "in_rev-vdW-DF2": {"bonded": "no bond to the slab", "bonded_on_the_clean_face": "Al to 2 Al; C to 1 Al", "bonds_to_the_slab_Å": "none, and the nearest contact is 2.63 Å", "own_bonds_Å": {"Al1–C2": 2.0, "C2–C5": 1.53, "Al1–C9": 1.97, "C9–C12": 1.54, "Al1–C16": 1.98, "C16–C19": 1.54}, "bader_charge_e": 0.05, "bader_charges_e": {"Al1": 2.23, "C2": -0.64, "C5": 0.01, "C9": -0.68, "C12": 0.04, "C16": -0.67, "C19": 0.04}, "work_function_eV": {"the_layer_alone": 5.09, "with_it": 5.0}, "wavenumbers_cm-1": "34 41 56 63 71 72 80 95 110 116 143 157 182 195 211 245 259 346 474 539 582 603 632 680 877 892 914 915 936 940 974 981 995 1107 1180 1184 1200 1215 1219 1348 1365 1369 1377 1394 1398 1427 1431 1448 1449 1461 1461 2760 2834 2889 2898 2924 2931 2933 2943 2946 2954 2978 2983 2993 2997 3002", "to_the_nearest_spectators_Å": ["H3–O(l) 2.49", "H6–F(l) 2.60", "Al1–F(l) 3.10"], "structure_Å": "Al1 0.00 0.00 4.75; C2 -0.81 0.16 2.93; H3 -0.77 -0.81 2.39; H4 -0.18 0.88 2.37; C5 -2.25 0.68 3.02; H6 -2.34 1.57 3.66; H7 -2.94 -0.09 3.41; H8 -2.67 0.98 2.03; C9 0.19 -1.76 5.61; H10 0.54 -2.50 4.87; H11 -0.85 -2.08 5.84; C12 1.03 -1.84 6.90; H13 2.08 -1.57 6.71; H14 0.66 -1.15 7.67; H15 1.03 -2.85 7.34; C16 0.29 1.70 5.72; H17 -0.50 1.75 6.50; H18 0.08 2.54 5.04; C19 1.67 1.89 6.39; H20 2.48 1.90 5.65; H21 1.89 1.09 7.11; H22 1.73 2.85 6.93; O(l) -0.94 -3.12 1.48; F(l) -2.87 3.96 2.82; F(l) 2.99 -0.20 3.93"}, "notes": ["Some of the clean face's values are from a cell of another width.", "Al(C2H5)3* is bound differently on the clean face (Al to 2 Al; C to 1 Al), so the two faces' values are of unlike states."], "run_times": ["a search for a fragment's layers with the learned potential PET-MAD (208 atoms): 3,384 s on 16 vCPUs (AMD EPYC).", "anneals by molecular dynamics, and relaxations with a learned potential, and not DFT (166 atoms): 98 s on one shared H100.", "relaxations with a learned potential, and not DFT, 2 runs (166 to 188 atoms): 2 to 3 s each on one shared H100.", "rev-vdW-DF2 relaxation of a slab in our DFT code, 11 runs (166 to 188 atoms): 114 to 1,021 s each on 16 vCPUs (AMD EPYC, Intel Xeon).", "rev-vdW-DF2 single point on a slab in our DFT code, with a search for lower electronic states, 3 runs (166 atoms): 55 to 302 s each on 16 vCPUs (AMD EPYC, Intel Xeon).", "a search for a fragment's poses with the learned potential PET-MAD (132 atoms): 2,181 s on 16 vCPUs (AMD EPYC).", "a search for a fragment's poses among spectators with the learned potential PET-MAD (188 atoms): 2,185 s on 16 vCPUs (AMD EPYC).", "a run of our DFT code that needed more memory, 3 runs (166 to 188 atoms): 224 to 851 s each on 16 vCPUs (AMD EPYC, Intel Xeon).", "rev-vdW-DF2 single point on a slab in our DFT code, with a search for lower electronic states, 3 runs (166 to 188 atoms): 247 to 752 s each on 32 vCPUs (AMD EPYC, Intel Xeon).", "r²SCAN+rVV10 single point on a slab in our DFT code, with a search for lower electronic states, 3 runs (166 to 188 atoms): 542 to 651 s each on 16 vCPUs (AMD EPYC, Intel Xeon).", "optB88-vdW single point on a slab in our DFT code, with a search for lower electronic states, 3 runs (166 to 188 atoms): 176 to 257 s each on 16 vCPUs (Intel Xeon).", "RPBE single point on a slab in our DFT code, with a search for lower electronic states, 3 runs (166 to 188 atoms): 119 to 126 s each on 16 vCPUs (AMD EPYC).", "rev-vdW-DF2 force constants of an adsorbate by finite differences in our DFT code, 4 runs (188 atoms): 1,036 to 3,592 s each on 16 vCPUs (AMD EPYC, Intel Xeon)."]}